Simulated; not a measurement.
{"subject": "A step of wet etching: the Si–O bond of Si(OSiH₃)₃–OH, attacked in water by H₂SO₄, with 3 further water molecules", "context": "The cluster is a free molecule that stands for one site of SiO₂, with no lattice to hold it. The etchant is met in hot sulfuric acid. Clusters and etchants are crossed systematically, so this needn't be a workable etch, and one step's rate isn't a film's etch rate.", "cluster_smiles": "[SiH3]O[Si:1](O[SiH3])(O[SiH3])[OH:2]", "etchant_smiles": "[OH:3]S(O)(=O)=O", "numbered_atoms": "1 is the centre, 2 leaves it, and 3 or an atom like it attacks. Protons on N, O, S and halogens are free to move, so the names are of the starting forms.", "total_charge": 0, "method": {"search": "A learned potential (OrbMol-v2), with a correction for the solvent that we fitted to DFT, searched at random for the complexes, intermediates and saddles, with protons passing directly or by way of the other molecules. It kept only paths on which the named etchant breaks the named bond, though a water may bind the centre too, and which leave the cluster's other bonds whole. So an attack by another of the molecules, on another bond or on a capping group may be faster. Most of that search ran on a quicker network that we taught to copy the potential, which then refined the lowest. All structures are closed shells, so no path by way of radicals, or of the solid's own electrons and holes, was searched.", "structures_and_vibrations": "B3LYP-D4 in PySCF, in a C-PCM continuum of water with SMD's radii (but at least 2 Å for metals), then converged the lowest candidates, followed each saddle downhill to both its ends by relaxations in short steps, and gave the vibrations, by differences of its forces. Its basis is def2-SVP on H to F, and def2-TZVP on heavier atoms without the main groups' f functions, with diffuse functions on N, chalcogens and halogens. Every structure, vibration and energy here is from DFT or beyond. ", "energies": "Final energies are single points by PySCF, in the def2-TZVPD basis with density fitting, in SMD's continuum of water at 25 °C, with SMD18's radii for Br and I and at least 2 Å for each metal. Elements past Kr have def2's scalar-relativistic core potentials, and there is no other relativity, no spin–orbit coupling and no counterpoise correction. The second continuum is C-PCM, with 1.2 times the van der Waals radii (1.32 Å for H, and at least 2.4 Å for metals) and no surface tensions. The values in a vacuum are on the same structures. There most ions with two or more negative charges don't bind their last electrons, which only the basis holds in. CCSD(T) is a composite estimate of its basis limit in a vacuum, with ωB97M-V's solvation energy added: Hartree–Fock in quadruple zeta, MP2's correlation extrapolated from triple and quadruple zeta (both by PySCF), and Psi4's DLPNO-CCSD(T) less its local MP2 in triple zeta, with its normal cut-offs, but for a tight one on pairs and looser ones on triples. The bases are jun-cc-pV(n+d)Z for H, B to F and Al to Cl, cc-pwCVnZ for the d block, and aug-cc-pwCVnZ less its highest diffuse shell for the heavier p block, with core potentials from Cu on. The d block's outer cores and the heavier p block's d shells are correlated, and other cores are frozen. On 14 small reactions of ours, the local approximation was 0.014 eV (0.6% of their mean size) from canonical CCSD(T) on average, and at most 0.04 eV (3%), and bound every complex a little too weakly.", "charges_and_bond_orders": "Charges, Wiberg's bond orders (both in intrinsic atomic orbitals) and frontier levels are ωB97M-V's in SMD. Atoms are numbered by their lines in that point's own structure, and angles are in degrees.", "free_energies": "A free energy adds to each method's energy the zero-point and thermal terms of a rigid rotor and harmonic oscillator, with Grimme's free-rotor entropy for soft modes, at 1 mol/L. Each state is the lowest arrangement that was found for it, with no symmetry number or entropy of conformers, so values are for one bond. Changes of conformer and of hydrogen bonds, the moves of protons away from an intermediate's centre or within the reactants' and products' complexes, and a metal's uptake of water are all taken to be fast.", "barriers_and_rates": "The barrier is the largest rise in free energy along the path, from the separate reactants, their complex, or any intermediate that is reached before that rise's top. B3LYP-D4, with estimated thermal terms, judges which minima off the path are so reached. But where such a minimum seemed deep enough to raise the barrier, and its way in lay within about 30 kJ/mol of that top, ωB97M-V at 25 °C settles it for all methods. Every method's barrier is along the path that is lowest by ωB97M-V, which needn't be its own lowest. Rates are Eyring's, with no tunnelling or recrossing. The continuum is that of pure water at 25 °C at every temperature, which is a rough stand-in for a hot or concentrated bath, and its own entropy is counted in the energy. Bringing molecules together costs a gas's entropy here, so a barrier from the separate reactants probably grows too fast with temperature, by roughly 15 kJ/mol in 100 K, and these rates give no reliable activation energy."}, "known_errors": "These calculations missed their check against measurements, in every method. On 31 measured rates of molecules in water, ωB97M-V's barriers are 13 kJ/mol (17%) off on average, which is over a hundredfold in rate. It orders 49 of 53 clearly different pairs of molecules' rates rightly, but its differences are about as far off as the measured ones are large. Against 19 etch rates of Si, Ge and their compounds, each taken as one site's barrier, it's 27 kJ/mol (30%) off, and orders only 16 of 21 clear pairs rightly, so it doesn't predict selectivities. Its 22 activation energies are 30 kJ/mol (51%) too low on average. No molecule tested an oxidation, fluoride's attack on Si, or any bond of Si or Ge but Si–O, and nothing tested HfO₂, ZrO₂, a low-k film or any III–V compound but AlN. For Si–O bonds, ωB97M-V's barriers are 13 kJ/mol (19%) too high on average for four methylsiloxanes with H₃O⁺ and OH⁻, but 30 (30%) too low against six etch rates of silica. In our own tests, three new searches in place of the one, with an earlier and less thorough way of following them up, moved 102 barriers by 4 kJ/mol (6%) on average, 13 of them by over 10, and by at most 26. Converging and vibrating the structures again in a triple-zeta basis on every atom moved 21 smaller cases' barriers by 1.2 kJ/mol (1.4%) on average, and by at most 4. The forces leave out the grid's response. Adding it, on a finer grid, moved 34 structures' free energies by 0.3 kJ/mol on average (0.4% of a typical barrier), and by at most 3.", "separate_reactants": {"about": "The zero of every level is the cluster alone at 1 mol/L, and the etchant together with its waters at 1 mol/L, each in the continuum. That leaves out the coming together of HSO₄⁻ and H₃O⁺ from a dilute bath, whose free energy is +21 kJ/mol by ωB97M-V at 1 mol/L, from three waters round each.", "cluster": {"centre": "Si2", "centre's_charge": 1.96, "centre's_neighbours": [{"atoms": "Si2–O1", "group": "OH, which leaves", "length_ang": 1.63, "bond_order": 0.76, "charge": -0.91, "hydrogen_bonds_accepted": 0}, {"atoms": "Si2–O3", "group": "O(Si)", "length_ang": 1.622, "bond_order": 0.72, "charge": -1.02, "hydrogen_bonds_accepted": 0, "angle_from_the_leaving_atom": 111}, {"atoms": "Si2–O5", "group": "O(Si)", "length_ang": 1.616, "bond_order": 0.73, "charge": -1.02, "hydrogen_bonds_accepted": 0, "angle_from_the_leaving_atom": 106}, {"atoms": "Si2–O7", "group": "O(Si)", "length_ang": 1.622, "bond_order": 0.72, "charge": -1.02, "hydrogen_bonds_accepted": 0, "angle_from_the_leaving_atom": 111}], "highest_filled_eV": -11.045, "lowest_empty_eV": 0.694}, "etchant_with_its_waters": {"molecules": "HSO₄⁻ + H₃O⁺ + 2 H₂O", "highest_filled_eV": -10.471, "imaginary_modes_counted_as_real_per_cm": ["7i"]}}, "mechanism": "associative: the centre takes a new group, and the bond breaks afterwards", "lowest_path_found": [{"point": "the reactants' complex", "molecules": "Si₄H₁₀O₄ + HSO₄⁻ + H₃O⁺ + 2 H₂O", "free_energy_at_25_C_kJ_per_mol": {"ωB97M-V": 23.5, "PBE0-D3(BJ)": 18.7, "r²SCAN-D4": 19.9, "LC-ωPBE-D3(BJ)": 22.9, "ωB97M-V in C-PCM": 20.5}, "energy_without_thermal_terms_by_ωB97M-V_kJ_per_mol": -50.0, "centre": "Si3", "centre's_charge": 1.95, "centre's_neighbours": [{"atoms": "Si3–O8", "group": "OH, which leaves", "length_ang": 1.634, "bond_order": 0.73, "charge": -0.88, "hydrogen_bonds_accepted": 1}, {"atoms": "Si3–O2", "group": "O(Si)", "length_ang": 1.605, "bond_order": 0.76, "charge": -1.01, "hydrogen_bonds_accepted": 0, "angle_from_the_leaving_atom": 107}, {"atoms": "Si3–O4", "group": "O(Si)", "length_ang": 1.615, "bond_order": 0.74, "charge": -1.01, "hydrogen_bonds_accepted": 0, "angle_from_the_leaving_atom": 111}, {"atoms": "Si3–O6", "group": "O(Si)", "length_ang": 1.637, "bond_order": 0.7, "charge": -1.01, "hydrogen_bonds_accepted": 1, "angle_from_the_leaving_atom": 109}]}, {"point": "saddle 1", "what": "Between the two ends of its descents, Si3–O12 forms and H29 moves from O14 to O8.", "unstable_mode_per_cm": "128i", "that_mode_mostly_changes": ["Si3–O12", "O14–H29"], "free_energy_at_25_C_kJ_per_mol": {"ωB97M-V": 73.6, "PBE0-D3(BJ)": 80.0, "r²SCAN-D4": 77.5, "LC-ωPBE-D3(BJ)": 74.4, "ωB97M-V in C-PCM": 66.0}, "energy_without_thermal_terms_by_ωB97M-V_kJ_per_mol": -0.3, "centre": "Si3", "centre's_charge": 1.9, "centre's_neighbours": [{"atoms": "Si3–O8", "group": "OH₂, which leaves", "length_ang": 1.785, "bond_order": 0.49, "charge": -0.72, "hydrogen_bonds_accepted": 0}, {"atoms": "Si3–O2", "group": "O(Si)", "length_ang": 1.63, "bond_order": 0.71, "charge": -1.0, "hydrogen_bonds_accepted": 1, "angle_from_the_leaving_atom": 93}, {"atoms": "Si3–O4", "group": "O(Si)", "length_ang": 1.614, "bond_order": 0.76, "charge": -1.0, "hydrogen_bonds_accepted": 0, "angle_from_the_leaving_atom": 95}, {"atoms": "Si3–O6", "group": "O(Si)", "length_ang": 1.613, "bond_order": 0.76, "charge": -1.0, "hydrogen_bonds_accepted": 0, "angle_from_the_leaving_atom": 96}, {"atoms": "Si3–O12", "group": "O(S)", "length_ang": 2.16, "bond_order": 0.26, "charge": -0.94, "hydrogen_bonds_accepted": 0, "angle_from_the_leaving_atom": 179}], "other_changing_bonds": [{"atoms": "O8–H29", "length_ang": 1.094, "bond_order": 0.54}, {"atoms": "O14–H29", "length_ang": 1.36, "bond_order": 0.29}]}, {"point": "intermediate 1", "what": "an adduct", "molecules": "Si₄H₁₁SO₈⁻ + H₃O⁺ + 2 H₂O", "free_energy_at_25_C_kJ_per_mol": {"ωB97M-V": 64.6, "PBE0-D3(BJ)": 69.8, "r²SCAN-D4": 67.2, "LC-ωPBE-D3(BJ)": 64.2, "ωB97M-V in C-PCM": 62.7}, "energy_without_thermal_terms_by_ωB97M-V_kJ_per_mol": -9.7, "centre": "Si3", "centre's_charge": 1.88, "centre's_neighbours": [{"atoms": "Si3–O8", "group": "OH₂, which leaves", "length_ang": 2.038, "bond_order": 0.32, "charge": -0.69, "hydrogen_bonds_accepted": 0}, {"atoms": "Si3–O2", "group": "O(Si)", "length_ang": 1.634, "bond_order": 0.72, "charge": -1.01, "hydrogen_bonds_accepted": 0, "angle_from_the_leaving_atom": 84}, {"atoms": "Si3–O4", "group": "O(Si)", "length_ang": 1.623, "bond_order": 0.74, "charge": -1.0, "hydrogen_bonds_accepted": 0, "angle_from_the_leaving_atom": 86}, {"atoms": "Si3–O6", "group": "O(Si)", "length_ang": 1.646, "bond_order": 0.69, "charge": -1.0, "hydrogen_bonds_accepted": 1, "angle_from_the_leaving_atom": 85}, {"atoms": "Si3–O12", "group": "O(S)", "length_ang": 1.768, "bond_order": 0.53, "charge": -0.94, "hydrogen_bonds_accepted": 0, "angle_from_the_leaving_atom": 175}]}, {"point": "saddle 2", "what": "Between the two ends of its descents, Si3–O8 breaks and H29 moves from O14 to O16.", "unstable_mode_per_cm": "85i", "that_mode_mostly_changes": ["Si3–O8"], "free_energy_at_25_C_kJ_per_mol": {"ωB97M-V": 66.3, "PBE0-D3(BJ)": 71.8, "r²SCAN-D4": 69.0, "LC-ωPBE-D3(BJ)": 67.0, "ωB97M-V in C-PCM": 63.7}, "energy_without_thermal_terms_by_ωB97M-V_kJ_per_mol": -7.2, "centre": "Si3", "centre's_charge": 1.88, "centre's_neighbours": [{"atoms": "Si3–O8", "group": "OH₂, which leaves", "length_ang": 2.206, "bond_order": 0.24, "charge": -0.72, "hydrogen_bonds_accepted": 0}, {"atoms": "Si3–O2", "group": "O(Si)", "length_ang": 1.625, "bond_order": 0.73, "charge": -1.01, "hydrogen_bonds_accepted": 0, "angle_from_the_leaving_atom": 81}, {"atoms": "Si3–O4", "group": "O(Si)", "length_ang": 1.614, "bond_order": 0.75, "charge": -1.0, "hydrogen_bonds_accepted": 0, "angle_from_the_leaving_atom": 83}, {"atoms": "Si3–O6", "group": "O(Si)", "length_ang": 1.639, "bond_order": 0.7, "charge": -0.99, "hydrogen_bonds_accepted": 1, "angle_from_the_leaving_atom": 82}, {"atoms": "Si3–O12", "group": "O(S)", "length_ang": 1.739, "bond_order": 0.56, "charge": -0.94, "hydrogen_bonds_accepted": 0, "angle_from_the_leaving_atom": 176}], "other_changing_bonds": [{"atoms": "O14–H29", "length_ang": 1.106, "bond_order": 0.53}, {"atoms": "O16–H29", "length_ang": 1.341, "bond_order": 0.31}]}, {"point": "the products' complex", "molecules": "Si₄H₉SO₇⁻ + H₃O⁺ + 3 H₂O", "free_energy_at_25_C_kJ_per_mol": {"ωB97M-V": 19.3, "PBE0-D3(BJ)": 17.4, "r²SCAN-D4": 19.3, "LC-ωPBE-D3(BJ)": 17.4, "ωB97M-V in C-PCM": 12.5}, "energy_without_thermal_terms_by_ωB97M-V_kJ_per_mol": -47.9, "centre": "Si3", "centre's_charge": 1.94, "centre's_neighbours": [{"atoms": "Si3–O8", "group": "OH₂, which leaves", "length_ang": 4.758, "bond_order": 0, "charge": -0.74, "hydrogen_bonds_accepted": 1}, {"atoms": "Si3–O2", "group": "O(Si)", "length_ang": 1.604, "bond_order": 0.77, "charge": -1.01, "hydrogen_bonds_accepted": 0}, {"atoms": "Si3–O4", "group": "O(Si)", "length_ang": 1.622, "bond_order": 0.73, "charge": -1.0, "hydrogen_bonds_accepted": 1}, {"atoms": "Si3–O6", "group": "O(Si)", "length_ang": 1.601, "bond_order": 0.77, "charge": -1.01, "hydrogen_bonds_accepted": 0}, {"atoms": "Si3–O11", "group": "O(S)", "length_ang": 1.663, "bond_order": 0.65, "charge": -0.95, "hydrogen_bonds_accepted": 0}]}], "barrier": {"at_25_C_kJ_per_mol": {"ωB97M-V": 73.6, "PBE0-D3(BJ)": 80.0, "r²SCAN-D4": 77.5, "LC-ωPBE-D3(BJ)": 74.4, "ωB97M-V in C-PCM": 66.0}, "range_over_the_methods_kJ_per_mol": 14.0, "that_range_as_percent_of_ωB97M-V's_barrier": 19, "by_ωB97M-V_it_runs": "from the separate reactants to saddle 1", "its_parts_by_ωB97M-V_kJ_per_mol": {"energy_in_a_vacuum": -65.9, "the_continuum": 65.5, "zero_point_energy": 9.4, "thermal_enthalpy": -2.3, "minus_T_times_entropy": 66.9}, "the_same_rise_by_the_structures'_B3LYP-D4_kJ_per_mol": 69.6}, "rates": [{"celsius": 25, "barrier_by_ωB97M-V_kJ_per_mol": 73.6, "log10_of_the_rate_per_second_with_1_mol_per_L_of_etchant_with_its_parts_together": {"ωB97M-V": -0.1, "PBE0-D3(BJ)": -1.2, "r²SCAN-D4": -0.8, "LC-ωPBE-D3(BJ)": -0.2, "ωB97M-V in C-PCM": 1.2}}, {"celsius": 80, "barrier_by_ωB97M-V_kJ_per_mol": 85.4, "log10_of_the_rate_per_second_with_1_mol_per_L_of_etchant_with_its_parts_together": {"ωB97M-V": 0.2, "PBE0-D3(BJ)": -0.7, "r²SCAN-D4": -0.3, "LC-ωPBE-D3(BJ)": 0.1, "ωB97M-V in C-PCM": 1.4}}, {"celsius": 160, "barrier_by_ωB97M-V_kJ_per_mol": 102.3, "log10_of_the_rate_per_second_with_1_mol_per_L_of_etchant_with_its_parts_together": {"ωB97M-V": 0.6, "PBE0-D3(BJ)": -0.1, "r²SCAN-D4": 0.2, "LC-ωPBE-D3(BJ)": 0.5, "ωB97M-V in C-PCM": 1.5}}], "net_reaction": {"about": "That bond's reaction with the neutral reagent, between separate molecules in the continuum with no explicit water, each at 1 mol/L but for water, which is pure. Against eight measured equilibria, ωB97M-V's net reactions are 28 kJ/mol (109%) too favourable for the four in which HF replaces a borate's OH, and 6 (47%) off on average for the rest.", "smiles": "O=S(=O)(O)O + O[Si](O[SiH3])(O[SiH3])O[SiH3] >> O + O=S(=O)(O)O[Si](O[SiH3])(O[SiH3])O[SiH3]", "free_energy_at_25_C_kJ_per_mol": {"ωB97M-V": 18.0, "PBE0-D3(BJ)": 18.7, "r²SCAN-D4": 20.7, "LC-ωPBE-D3(BJ)": 14.8, "CCSD(T)": 17.0, "ωB97M-V in C-PCM": 17.3}, "energy_without_thermal_terms_by_ωB97M-V_kJ_per_mol": -4.4}, "other_saddles_or_held_points": {"about": "These are the structures' own B3LYP-D4 energies, with no thermal terms, above the reactants' complex. None is on the paths above.", "list": [{"between": ["the reactants' complex", "an adduct"], "is_a_saddle": true, "energy_kJ_per_mol": 64.2, "changing_bonds_ang": ["Si–O 1.97", "O–H 1.20", "O–H 1.22"]}, {"between": ["the reactants' complex", "an adduct"], "is_a_saddle": true, "energy_kJ_per_mol": 74.8, "changing_bonds_ang": ["Si–O 1.92", "O–H 1.24", "O–H 1.19"]}, {"between": ["intermediate 1", "an adduct"], "is_a_saddle": true, "energy_kJ_per_mol": 75.7, "changing_bonds_ang": ["O–H 1.21", "O–H 1.05", "O–H 1.48", "O–H 1.20"]}, {"between": ["intermediate 1", "an adduct"], "is_a_saddle": true, "energy_kJ_per_mol": 79.6, "changing_bonds_ang": ["O–H 1.15", "O–H 1.28"]}]}, "starts_in_the_search": 9325, "series": ["Si–OH, with OH or OSiH₃ on the centre, in which what changes is the number of OSiH₃ groups on the centre", "Si(OSiH₃)₃–OH with each etchant"], "structures_ang": {"the separate cluster": ["O -2.136 1.673 -0.412", "Si -0.853 0.694 -0.181", "O -0.679 -0.334 -1.424", "Si -0.400 -1.881 -1.924", "O -1.164 -0.119 1.180", "Si -0.639 -0.753 2.608", "O 0.509 1.562 -0.025", "Si 2.131 1.660 -0.311", "H -2.162 2.243 -1.194", "H -0.120 -2.741 -0.749", "H 0.766 -1.879 -2.837", "H -1.598 -2.378 -2.639", "H -0.802 -2.225 2.562", "H 0.788 -0.408 2.813", "H -1.459 -0.191 3.706", "H 2.403 2.894 -1.083", "H 2.575 0.473 -1.080", "H 2.839 1.712 0.989"], "the reactants' complex": ["Si -0.465 -1.319 -2.988", "O 0.082 -1.451 -1.438", "Si 0.074 -1.198 0.147", "O 0.344 -2.576 0.946", "Si 0.601 -4.206 0.965", "O -1.366 -0.599 0.642", "Si -2.500 -0.904 1.826", "O 1.243 -0.101 0.461", "O 2.553 1.030 -1.516", "S 1.775 2.314 -2.039", "O 0.426 1.879 -2.396", "O 2.575 2.768 -3.158", "O 1.761 3.272 -0.916", "O 0.819 1.457 2.622", "O -0.111 3.199 0.884", "O -1.699 1.949 -0.623", "H 0.649 -0.882 -3.856", "H -0.932 -2.657 -3.420", "H -1.590 -0.360 -3.050", "H -0.448 -4.834 1.800", "H 0.538 -4.736 -0.417", "H 1.936 -4.468 1.550", "H -2.979 -2.300 1.706", "H -1.885 -0.689 3.156", "H -3.607 0.050 1.605", "H 1.174 0.445 1.287", "H 2.067 0.603 -0.744", "H -1.736 1.043 -0.256", "H 0.209 2.576 1.610", "H 0.177 1.082 3.248", "H 0.652 3.272 0.217", "H -0.857 2.697 0.347", "H 1.570 1.756 3.162", "H -1.050 1.888 -1.363"], "saddle 1": ["Si 1.365 -1.855 -1.706", "O 0.412 -0.856 -0.773", "Si 0.185 -0.596 0.820", "O 1.337 -0.991 1.881", "Si 2.720 -0.393 2.571", "O -1.016 0.393 1.249", "Si -1.352 1.951 1.693", "O -0.730 -2.114 1.034", "O 2.694 0.996 -1.393", "S 2.063 1.934 -0.486", "O 0.979 2.752 -1.306", "O 1.305 1.237 0.590", "O 2.927 2.954 0.064", "O -2.698 -2.354 -0.410", "O -0.931 1.133 -2.156", "O -3.411 0.072 -1.271", "H 1.457 -1.249 -3.048", "H 0.697 -3.175 -1.798", "H 2.694 -2.018 -1.081", "H 3.186 -1.443 3.507", "H 3.756 -0.155 1.544", "H 2.435 0.848 3.323", "H -0.428 2.399 2.758", "H -2.737 1.930 2.218", "H -1.285 2.859 0.530", "H -0.938 -2.396 1.941", "H 0.243 2.161 -1.667", "H -2.613 0.568 -1.559", "H -1.612 -2.247 0.401", "H -2.971 -1.448 -0.742", "H -0.534 0.293 -1.842", "H -0.927 1.077 -3.125", "H -3.800 0.606 -0.561", "H -2.472 -2.872 -1.199"], "intermediate 1": ["Si 3.834 -0.760 0.077", "O 2.308 -1.022 -0.509", "Si 0.816 -0.422 -0.219", "O 0.168 0.730 -1.160", "Si 0.281 2.271 -1.722", "O -0.235 -1.261 0.730", "Si -0.094 -2.303 2.016", "O 0.249 -1.731 -1.675", "O 1.766 2.382 2.660", "S 0.708 1.564 2.090", "O -0.257 2.386 1.318", "O 1.429 0.644 1.051", "O 0.029 0.705 3.050", "O -2.687 1.830 0.862", "O -2.180 -0.961 -2.589", "O -2.811 -0.486 0.043", "H 3.909 -1.096 1.517", "H 4.245 0.646 -0.138", "H 4.731 -1.658 -0.685", "H 1.413 2.995 -1.102", "H 0.516 2.190 -3.186", "H -0.994 2.981 -1.487", "H 1.192 -2.093 2.714", "H -0.139 -3.689 1.490", "H -1.245 -2.084 2.915", "H 0.876 -1.755 -2.417", "H -2.740 -0.566 -0.939", "H -1.699 2.027 1.086", "H -2.764 0.813 0.477", "H -2.111 -0.192 -3.179", "H -2.719 -1.607 -3.074", "H -0.637 -1.503 -2.070", "H -3.195 1.886 1.690", "H -1.963 -0.863 0.364"], "saddle 2": ["Si 3.874 -0.834 0.062", "O 2.312 -1.011 -0.454", "Si 0.859 -0.359 -0.130", "O 0.203 0.722 -1.134", "Si 0.227 2.253 -1.736", "O -0.207 -1.220 0.769", "Si -0.095 -2.267 2.056", "O 0.238 -1.788 -1.691", "O 1.746 2.493 2.674", "S 0.710 1.631 2.134", "O -0.286 2.394 1.347", "O 1.461 0.708 1.104", "O 0.075 0.761 3.113", "O -2.718 1.760 0.895", "O -2.188 -0.870 -2.660", "O -2.771 -0.506 -0.025", "H 3.981 -1.158 1.503", "H 4.344 0.549 -0.181", "H 4.690 -1.785 -0.726", "H 1.325 3.047 -1.141", "H 0.449 2.147 -3.199", "H -1.080 2.899 -1.496", "H 1.191 -2.075 2.759", "H -0.162 -3.651 1.527", "H -1.247 -2.024 2.948", "H 0.878 -1.798 -2.420", "H -2.692 -0.545 -1.011", "H -1.744 1.984 1.118", "H -2.762 0.745 0.457", "H -2.098 -0.090 -3.231", "H -2.757 -1.482 -3.155", "H -0.618 -1.508 -2.100", "H -3.218 1.759 1.730", "H -1.921 -0.882 0.294"], "the products' complex": ["Si 3.716 -0.924 1.356", "O 2.399 -1.317 0.433", "Si 0.896 -0.996 -0.023", "O -0.150 -2.011 0.688", "Si -0.316 -2.889 2.097", "O 0.727 -1.081 -1.613", "Si 0.436 -0.317 -3.052", "O -1.964 2.389 -1.758", "O -1.217 1.056 2.037", "S 0.231 1.164 1.848", "O 0.492 0.567 0.379", "O 0.989 0.326 2.759", "O 0.695 2.537 1.742", "O -2.840 0.794 -0.017", "O -2.621 -1.654 -0.768", "O 0.275 3.601 -0.856", "H 3.564 -1.499 2.710", "H 4.899 -1.512 0.689", "H 3.854 0.548 1.426", "H -0.888 -4.200 1.724", "H -1.238 -2.166 2.999", "H 1.011 -3.056 2.728", "H 1.249 -0.991 -4.087", "H 0.823 1.108 -2.939", "H -1.003 -0.438 -3.373", "H -1.139 2.843 -1.428", "H -2.241 0.892 0.783", "H -2.601 3.098 -1.936", "H -2.750 -0.172 -0.353", "H -2.484 1.451 -0.750", "H -2.516 -1.757 -1.728", "H -1.780 -1.965 -0.379", "H 1.024 3.290 -1.389", "H 0.467 3.282 0.052"]}, "run_times": ["search by a learned potential (OrbMol-v2) plus a model of solvation (34 atoms): 1,141 s on 32 vCPUs (Intel Xeon).", "convergence of saddles, with the descents to their ends, by B3LYP-D4 in C-PCM water, in PySCF, 7 runs (34 atoms): 901 to 2,359 s each on 16 vCPUs (AMD EPYC, Intel Xeon).", "relaxation of the lowest candidates by B3LYP-D4 in C-PCM water, in PySCF, 3 runs (34 atoms): 819 to 1,190 s each on 16 vCPUs (AMD EPYC, Intel Xeon).", "vibrations by B3LYP-D4 in C-PCM water, in PySCF, 10 runs (34 atoms): 557 to 1,401 s each on 32 vCPUs (AMD EPYC, Intel Xeon).", "def2-TZVPD single points in PySCF, in four functionals in SMD water, and in ωB97M-V also in C-PCM and a vacuum, 10 runs (34 atoms): 1,158 to 1,597 s each on 8 vCPUs (AMD EPYC).", "search by a learned potential (OrbMol-v2) plus a model of solvation, 3 runs (16 to 22 atoms): 213 to 408 s each on 16 vCPUs (AMD EPYC).", "relaxation of the lowest candidates by B3LYP-D4 in C-PCM water, in PySCF, 2 runs (18 to 22 atoms): 395 to 574 s each on 8 vCPUs (AMD EPYC).", "vibrations by B3LYP-D4 in C-PCM water, in PySCF, 3 runs (16 to 22 atoms): 191 to 798 s each on 16 vCPUs (AMD EPYC, Intel Xeon).", "relaxation of the lowest candidates by B3LYP-D4 in C-PCM water, in PySCF, 3 runs (3 to 16 atoms): 17 to 214 s each on 4 vCPUs (AMD EPYC).", "search by a learned potential (OrbMol-v2) plus a model of solvation, 2 runs (3 to 7 atoms): 10 to 141 s each on 4 vCPUs (AMD EPYC).", "vibrations by B3LYP-D4 in C-PCM water, in PySCF, 2 runs (3 to 7 atoms): 7 to 86 s each on 4 vCPUs (AMD EPYC).", "def2-TZVPD single points in PySCF, in four functionals in SMD water, and in ωB97M-V also in C-PCM and a vacuum, 5 runs (3 to 22 atoms): 18 to 800 s each on 4 vCPUs (AMD EPYC)."]}